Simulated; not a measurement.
{"formula": "Fe2ScSnO6", "space_group": "P1", "property": "electronic permittivity and Born charges", "method": {"name": "HSE06 perturbation theory, with the ions held, on the structure from r²SCAN+U (U = 2.5 eV on Fe), in its magnetic order", "program": "dft", "known_error": "In our tests of HSE06 on 15 magnetic insulators, beside four in which it gave no value or didn't finish, the electronic permittivity was typically 6% from the measured one, and no crystal's mean error was much over 10%, except in two compounds of Eu, whose values were 20 and 51% too high."}, "notes": ["The indices and the reflectance, at normal incidence, hold well below the gap and above the vibrations, and the polarisability is by Clausius and Mossotti's relation. A single permittivity is a mean over directions, and the single index and the reflectance follow from the mean electronic permittivity. The principal indices are listed lowest first, and the birefringence is their spread.", "Tensors have x along a and y in the plane of a and b, and a Born tensor is that of the atom at its site's listed position, with a row for each direction of the field. An element's sites are numbered in the structure's order.", "The structure's stability wasn't tested in HSE06.", "The values leave out spin–orbit coupling.", "The remaining notes are on the crystal's structure and ground state.", "In our tests on oxides, the gap in r²SCAN with a U missed measured ones by 0.5 eV on average, and was about as often too wide as too narrow.", "r²SCAN+U can choose the wrong magnetic order, or give one to a crystal that really has none."], "caution": "Some of these results are doubtful; see the notes after them.", "values": {"electronic_permittivity": 4.59, "refractive_index": 2.14, "principal_refractive_indices": [2.099, 2.159, 2.166], "birefringence": 0.067, "reflectance_below_the_gap": 0.132, "electronic_polarisability_Å3_per_formula_unit": 14.7, "electronic_permittivity_tensor": [[4.69, 0, -0.02], [0, 4.66, 0.01], [-0.02, 0.01, 4.41]], "born_charges_e": [{"site": "Fe1", "mean": 2.32, "tensor": [[2.53, 0.09, 0.17], [-0.07, 2.09, 0.02], [0.18, -0.01, 2.35]]}, {"site": "Fe2", "mean": 3.61, "tensor": [[3.83, -0.04, 0.01], [0.05, 3.76, 0.04], [-0.03, 0.04, 3.25]]}, {"site": "Sc", "mean": 4.04, "tensor": [[4.0, 0.01, 0], [0, 3.96, 0.01], [0.04, 0, 4.17]]}, {"site": "Sn", "mean": 4.23, "tensor": [[4.39, -0.09, 0], [0.11, 4.43, -0.01], [0, 0.02, 3.86]]}, {"site": "O1", "mean": -2.31, "tensor": [[-2.33, -0.38, 0.35], [-0.34, -2.28, -0.25], [0.44, -0.2, -2.31]]}, {"site": "O2", "mean": -2.39, "tensor": [[-2.68, 0.01, 0.54], [-0.08, -2.28, -0.41], [0.71, -0.53, -2.22]]}, {"site": "O3", "mean": -2.34, "tensor": [[-2.17, 0.14, -0.39], [0.2, -2.59, -0.26], [-0.47, -0.25, -2.28]]}, {"site": "O4", "mean": -2.41, "tensor": [[-2.5, 0.14, 0.02], [0.09, -2.47, 0.62], [0.04, 0.81, -2.25]]}, {"site": "O5", "mean": -2.34, "tensor": [[-2.65, 0.15, -0.08], [0.12, -2.01, 0.46], [-0.09, 0.48, -2.37]]}, {"site": "O6", "mean": -2.41, "tensor": [[-2.42, -0.03, -0.62], [-0.08, -2.61, -0.24], [-0.82, -0.37, -2.2]]}]}, "structure": {"cell": {"a": 5.236, "b": 5.253, "c": 5.597, "alpha": 117.18, "beta": 90.78, "gamma": 119.86}, "sites": [["Fe", "1a", 0, 0, 0], ["Fe", "1a", 0.4889, 0.9829, 0.4843], ["Sc", "1a", 0.2787, 0.5619, 0.8598], ["Sn", "1a", 0.7847, 0.5761, 0.3728], ["O", "1a", 0.0842, 0.4936, 0.1807], ["O", "1a", 0.1957, 0.0732, 0.6611], ["O", "1a", 0.3928, 0.0835, 0.1739], ["O", "1a", 0.5892, 0.7855, 0.6717], ["O", "1a", 0.675, 0.7722, 0.1816], ["O", "1a", 0.8696, 0.4536, 0.6613]], "relaxed_in": "r²SCAN+U (U = 2.5 eV on Fe)", "starting_structure": "a calculated one from the Alexandria database"}, "ground_state": {"method": "r²SCAN+U", "program": "dft", "energy_above_hull_meV_per_atom": 30, "magnetic_order": "ferrimagnetic"}, "notes_on_the_results": {"notes": ["Where the gap without exact exchange is narrow or closed, as it is here, HSE06's electronic permittivity can be far off.", "The remaining notes are on the crystal's structure and ground state.", "The lowest calculated mixture of competing phases rests on the fitted energy of Fe, with which that metal's compounds are usually off by 0.1 eV for each of its atoms, and seldom by over 0.3. Alloys and other metal-rich compounds of Fe are left out in r²SCAN+U, and one of them might lower the mixture."]}, "run_times": {"this_property": ["HSE06 single point (10 atoms, 48 k-points, spin-polarised): 5.9 min on 16 vCPUs (Intel Xeon).", "HSE06 DFPT permittivity and Born charges with their ground state (10 atoms, 48 k-points, further k-points of its own for the field's response, spin-polarised): 7.6 min on 16 vCPUs (Intel Xeon).", "Together these used 3.6 vCPU-hours."]}}